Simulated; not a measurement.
{"film": "densified amorphous SiO₂", "guest": "Ni", "charge": "0", "method": "Plane-wave PAW DFT in our DFT code, at Γ, in fixed periodic cells with one added atom of the guest. Many starts were proposed by a learned potential, and r²SCAN found every structure here, with a cutoff of 330 eV, coarse grids and a held total spin. Energies are single points at those structures, with a free spin and the program's search for lower electronic states, in r²SCAN, r²SCAN+rVV10 and PBEsol at 570 eV, and in HSE06 and DD-PBE0 at 510 eV. (The cutoffs are smooth, and the program's warnings quote their upper ends, 10% higher.) Another method may prefer another site, spin or path than r²SCAN's. DD-PBE0 is PBE0 with 1/ε∞ of exact exchange, here 0.43. A full shell with a wide gap was tested for a magnetic state only in r²SCAN. There is no spin–orbit coupling, and no thermal or zero-point term. A cell's highest filled and lowest empty Kohn–Sham levels are given where they lie at the guest, shifted for its images, which can put them outside the gap.", "cells": "The film is modelled by 5 periodic cells, with no surface, which were chosen from 12 for a low energy and a wide gap. Each was built from chosen groups, with no dangling bond, by Wooten, Winer and Weaire's bond switching on our own rough springs, at a chosen 2.7 g/cm³, so its chemistry is assumed, and a deposited film has more defects. The learned potential PET-MAD-S 1.6 then relaxed each, with or without a brief anneal, and kept whichever of 40 or more local disturbances lowered it, and r²SCAN+rVV10 relaxed it to zero stress. This record uses 2 of them.", "check_against_measurements": "This film and charge haven't been checked. In the method's main check, which it missed, singly charged ions' barriers in SiO₂ and As₂Se₃ were about a quarter too low. Six looser comparisons were from 56% too low to 31% too high, and four disputed or doubtful measurements were missed by factors of 2 to 9.", "known_errors": "Cells' barriers scatter by a median 21% of their mean. A missed chain leaves a barrier too high, and a missed site too low. Searched twice as hard from another seed, 11 barriers under 2.8 eV moved by a mean of 7% (37% at worst). Higher ones are usually too high: 11 moved by a mean of 12% (39% at worst), mostly downwards. The RPA, at r²SCAN's structures, differed from 113 full shells' barriers by a mean of 4%, and VASP's r²SCAN from 14 barriers by 1%. In cells four times as large, 9 barriers at charge +1 moved by a mean of 1.4%, and 3 other saddles weren't found again. Real films have rarer and deeper traps, and other defects, than a few small cells do.", "film_alone": {"atoms_in_a_cell": {"Si": 40, "O": 80}, "density_g_per_cm3": 2.57, "r²SCAN_permittivity_at_Γ_as_a_median_of_three_cells": {"static": 4.32, "optical": 2.33}, "gap_at_Γ_eV": {"r²SCAN": 6.37, "r²SCAN+rVV10": 6.26, "PBEsol": 5.62, "HSE06": 7.54, "DD-PBE0": 10.23}}, "definitions": "A cell's barrier is the highest top on the lowest chain of hops found that takes the guest from its lowest site to a site at least 10 Å away, and counts from the lowest site. The search, in r²SCAN, pulled the guest from the low sites in many directions, ran elastic bands between some of them, converged the saddles that mattered, and relaxed to both sides of each. The other methods were run only at the first site and r²SCAN's one or two highest tops, so they can miss their own highest. It's that atom's own barrier, with no field and no other defect. The charge is the whole cell's, and the barrier has no correction for its images. The film's strain energy is that of its atoms as they stand, with the guest taken away, over the untouched film. Its lasting change compares the last site with the first, each emptied and relaxed. Two of the film's atoms count as bonded up to 0.33 Å over their covalent radii's sum, unless both are Si, Ge, B or P and they share two or more N, O or C neighbours. A bond is listed as broken or made only if their distance also changes by over 0.5 Å, and a metal's contacts with metals, Si or Ge aren't listed.", "this_charge's_mean_energy_over_the_stablest_at_mid-gap_eV": {"r²SCAN": 0.48, "HSE06": 1.08}, "mean_barrier_eV": {"r²SCAN": 1.84, "r²SCAN+rVV10": 1.82, "PBEsol": 1.3, "HSE06": 1.92, "DD-PBE0": 2.18}, "methods_spread_percent_of_r²SCAN's": 48, "methods_agree_on_the_cells'_order": false, "rates": {"about": "log₁₀ of the rate a second of such a move, from each method's mean barrier, with an assumed prefactor of 10¹³ a second, no field, and the film and the charge unchanged. An error of 0.2 eV is 1.5 powers of ten at 400 °C.", "100 °C": {"r²SCAN": -11.9, "r²SCAN+rVV10": -11.6, "PBEsol": -4.6, "HSE06": -12.9, "DD-PBE0": -16.4, "r²SCAN's_slowest_and_fastest_cells": [-14.8, -8.9]}, "400 °C": {"r²SCAN": -0.8, "r²SCAN+rVV10": -0.6, "PBEsol": 3.3, "HSE06": -1.4, "DD-PBE0": -3.3, "r²SCAN's_slowest_and_fastest_cells": [-2.4, 0.9]}}, "by_cell": {"cell 1": {"search": "177 pulls and 11 bands met 96 sites and 8 converged saddles, in 6,052 force calls, of which the last 4,114 gained little or nothing.", "barrier_eV": {"r²SCAN+rVV10": 2.02, "PBEsol": 1.12, "HSE06": 2.28, "DD-PBE0": 2.78}, "r²SCAN": {"lowest_site": {"film's_bonds_changed": {"broken": {"Si–O": 1}}, "neighbours_Å": "O 1.85, O 2.17, O 2.23, Si 2.27", "guest's_Bader_charge_e": 0.79, "cell's_moment_μB": 2.0, "guest's_Hirshfeld_moment_μB": 1.61, "highest_filled_level": {"over_the_film's_valence_edge_eV": 2.53, "share_on_the_guest": 0.36}, "lowest_empty_level": {"over_the_film's_valence_edge_eV": 4.08, "share_on_the_guest": 0.86}, "film's_strain_energy_eV": 5.5}, "highest_top": {"distance_from_the_lowest_site_Å": 6.1, "film's_bonds_changed_since_then": {"made": {"Si–O": 1}}, "neighbours_Å": "O 1.95, O 2.10, O 2.15", "guest's_Bader_charge_e": 0.34, "cell's_moment_μB": 0.0, "guest's_Hirshfeld_moment_μB": 0.33, "highest_filled_level": {"over_the_film's_valence_edge_eV": 6.1, "share_on_the_guest": 0.64}, "film's_strain_energy_eV": 0.46}, "hops": [{"top_eV": 1.63, "neighbours_at_the_top_Å": "O 1.99, O 2.10", "next_site_eV": 0.45, "neighbours_there_Å": "O 1.81, O 2.16, Si 2.21, O 2.45", "guest_moves_Å": 1.2, "film's_largest_move_Å": 2.3}, {"neighbours_at_the_top_Å": "O 1.95, O 2.10, O 2.15", "next_site_eV": 1.71, "neighbours_there_Å": "O 2.08, O 2.09, O 2.21, Si 2.35", "guest_moves_Å": 5.7, "film's_largest_move_Å": 1.0, "lesser_sites_passed": 2}, {"top_eV": 1.81, "top_is": "the highest point of a pull or a band, as no saddle converged", "neighbours_at_the_top_Å": "O 2.07, O 2.09, O 2.18", "next_site_eV": 1.56, "neighbours_there_Å": "O 2.13, O 2.26", "guest_moves_Å": 3.4, "film's_largest_move_Å": 0.5, "lesser_sites_passed": 1}], "film's_bonds_changed_at_the_end": {"made": {"Si–O": 1}}, "lasting_change_in_the_film_eV": 0.0}}, "cell 2": {"search": "295 pulls and 10 bands met 136 sites and 29 converged saddles, in 7,502 force calls, of which the last 3,744 gained little or nothing.", "barrier_eV": {"r²SCAN": 1.62, "r²SCAN+rVV10": 1.62, "PBEsol": 1.48, "HSE06": 1.56, "DD-PBE0": 1.59}, "r²SCAN": {"lowest_site": {"film's_bonds_changed": {"broken": {"Si–O": 1}}, "neighbours_Å": "O 1.78, O 1.94, Si 2.10, O 2.32", "guest's_Bader_charge_e": 0.11, "cell's_moment_μB": 0, "highest_filled_level": {"over_the_film's_valence_edge_eV": 3.18, "share_on_the_guest": 0.89}, "lowest_empty_level": {"over_the_film's_valence_edge_eV": 5.58, "share_on_the_guest": 0.5}, "film's_strain_energy_eV": 4.28, "atoms_within_3.6_Å_of_the_guest_xyz": "O 0.42 0.26 1.71; O -0.49 -0.04 -1.87; Si 2.04 -0.16 -0.48; O -2.19 -0.76 -0.05; Si -1.94 -0.80 -1.63; Si 0.26 1.76 2.22; O 2.09 -0.12 -2.15; Si 0.74 -0.33 -2.98; O 2.92 1.14 -0.03; O 2.73 -1.59 -0.10; O -0.57 3.09 -0.80; O 0.97 2.92 1.29; O -1.34 2.16 2.39; O -2.49 -0.60 2.42; Si -3.36 -0.48 1.08"}, "highest_top": {"distance_from_the_lowest_site_Å": 5.4, "film's_bonds_changed_since_then": {"made": {"Si–O": 1}}, "neighbours_Å": "O 1.84, O 2.19, Si 2.27, Si 2.47", "guest's_Bader_charge_e": 0.17, "cell's_moment_μB": 0, "highest_filled_level": {"over_the_film's_valence_edge_eV": 4.16, "share_on_the_guest": 0.91}, "lowest_empty_level": {"over_the_film's_valence_edge_eV": 5.81, "share_on_the_guest": 0.38}, "film's_strain_energy_eV": 1.44, "atoms_within_3.6_Å_of_the_guest_xyz": "O -0.44 1.58 -0.85; O 1.54 -1.47 -0.52; Si -1.18 0.30 -1.92; Si 0.23 -2.04 -1.38; O -0.87 -2.41 -0.21; O -0.36 -1.03 -2.50; Si 0.84 2.61 -0.69; O 1.62 2.41 0.72; O -3.01 1.22 0.08; O -2.81 -0.08 -1.93; O -2.31 0.62 2.49; O 2.00 2.29 -1.77; O 0.75 1.75 3.00; Si -2.66 1.85 1.47; Si 2.79 -2.20 0.26; O -1.46 2.95 1.43"}, "hops": [{"top_eV": 1.04, "neighbours_at_the_top_Å": "O 1.72, Si 2.12", "next_site_eV": 0.72, "neighbours_there_Å": "O 1.81, O 1.95, Si 2.24", "guest_moves_Å": 2.4, "film's_largest_move_Å": 0.9, "lesser_sites_passed": 1}, {"top_eV": 1.23, "neighbours_at_the_top_Å": "O 1.93, O 2.06, Si 2.41", "next_site_eV": 0.62, "neighbours_there_Å": "O 1.88, O 1.99, Si 2.10", "guest_moves_Å": 1.9, "film's_largest_move_Å": 1.1}, {"top_eV": 1.62, "neighbours_at_the_top_Å": "O 1.84, O 2.19, Si 2.27, Si 2.47", "next_site_eV": 0.68, "neighbours_there_Å": "O 1.90, O 1.90, Si 2.35", "guest_moves_Å": 5.6, "film's_largest_move_Å": 1.0, "lesser_sites_passed": 4}, {"top_eV": 1.45, "neighbours_at_the_top_Å": "O 1.89, O 2.42, O 2.49", "next_site_eV": 0.96, "neighbours_there_Å": "O 1.89, O 2.02", "guest_moves_Å": 2.4, "film's_largest_move_Å": 0.4, "lesser_sites_passed": 1}, {"top_eV": 1.56, "neighbours_at_the_top_Å": "O 1.81, Si 2.23", "next_site_eV": 0.76, "neighbours_there_Å": "O 1.84, O 2.02, Si 2.22", "guest_moves_Å": 2.4, "film's_largest_move_Å": 1.1}, {"top_eV": 1.2, "neighbours_at_the_top_Å": "O 1.85, O 2.21", "next_site_eV": 0.59, "neighbours_there_Å": "O 1.88, O 1.96, Si 2.20", "guest_moves_Å": 1.4, "film's_largest_move_Å": 0.7}], "film's_bonds_changed_at_the_end": {"made": {"Si–O": 1}}, "lasting_change_in_the_film_eV": 0.0}}}, "doubts": ["Some of these results are doubtful; see the notes after them."], "notes_on_the_results": {"doubts": ["At the highest top in cell 1, the state in r²SCAN, r²SCAN+rVV10, PBEsol and HSE06 has a moment of about 0 μB, but the structure was found with 2.", "At the highest top in cell 1, the program questions the state or energy in DD-PBE0 (changed_orbitals).", "At the highest top in cell 2, the state in DD-PBE0 has opposite spins on different atoms, but the structure was found without spin."]}, "run_times": ["further relaxations at one charge, in r²SCAN at the searches' cutoff, in our DFT code, 2 runs (121 atoms): 77 to 272 s each on one H100.", "a stretch of the search for hops, in r²SCAN at the searches' cutoff, in our DFT code, 2 runs (121 atoms): 910 to 2,079 s each on one H100.", "bands that could complete a lower chain, in r²SCAN at the searches' cutoff, in our DFT code (121 atoms): 128 s on one H100.", "single points in r²SCAN, with the search for lower states, in our DFT code, 5 runs (120 to 121 atoms): 184 to 1,273 s each on 8 vCPUs (AMD EPYC 9755, Intel Xeon 6975P-C).", "single points in r²SCAN, then r²SCAN+rVV10, then PBEsol, with the search for lower states, in our DFT code, 5 runs (121 atoms): 258 to 607 s each on 8 vCPUs (AMD EPYC 9755, Intel Xeon 6975P-C, Intel Xeon Platinum 8259CL).", "single points in HSE06, then DD-PBE0, with the search for lower states, in our DFT code, 5 runs (121 atoms): 44 to 59 s each on one H100.", "relaxations of the film with the guest taken out, in r²SCAN at the searches' cutoff, in our DFT code, 2 runs (120 atoms): 132 to 165 s each on 4 vCPUs (AMD EPYC 9755)."]}